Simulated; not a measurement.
{"material": "amorphous SiO₂/largely crystalline HfO₂ with an oxide layer of 50% Dy and 50% V", "family": "dipole layers between amorphous silica and largely crystalline hafnia", "design": {"dopant": "Dy", "codopant": "V", "share": 50}, "added_cations_1e14_per_cm2": {"Dy": 3.63, "V": 3.63}, "method": "Learned potentials made this structure. NEP89 quenched the two films, and PET-MAD relaxed them, and then, with every mass set to 25 u, melted the middle of the stack at 5000 K, held it at 3200 K for 4.5 ps, cooled it to 1400 K in 9 ps and then to 100 K, and relaxed it. r²SCAN in our DFT code at 500 eV (PAW, Γ point, dipole correction) then relaxed it for up to 12 steps, towards 0.12 eV/Å. Atoms tagged 0 stayed where the potentials put them, and those tagged 2 moved as one body. The undoped stacks' and crystalline oxides' values were calculated beforehand in our DFT code, with the same PAW files. A threshold shift is the vacuum step of a blank, which is the same stack with a layer of HfO₂, less this stack's. The learned potential is poor for open 4f shells, so it melted Y in place of Dy, and only the DFT relaxation tells the two apart. There Dy is trivalent, with its 4f electrons held in the core, so their levels are left out of the gap.", "check_against_measurements": "This method missed its check: for six elements, differences between mean shifts were 0.32 V off, where 0.25 was allowed and predicting no change gives 0.44. That supports a large change's direction, and not its size. The other quantities are unchecked. Measured with Dy alone, in other stacks: about −0.25 V from a 1 nm cap, of which an unknown share reached the interface (Van Elshocht et al., Journal of Vacuum Science and Technology B 27, 209, 2009). No measured shift was compared for V.", "limits": "There is no silicon channel, gate metal or fixed charge, and the layer was put at the interface by hand. The potentials have no explicit long-range electrostatics. PET-MAD's energies favour large dipoles more than r²SCAN's do, so it probably exaggerates differences between layers. The slab's free faces can set its gap. The melt's height is fixed by an assumed volume for each oxide, which the added thickness mostly repeats.", "note": "This is one small glass. Its step scatters from glass to glass by 0.6 to 1.2 V, depending on the layer, so only the mean of many is a prediction. A state's shares are as our DFT code divides it among the atoms, and another division would give other shares.", "caution": "Some of these results are doubtful; see the notes after them.", "zero_of_the_shifts": "The blank only adds HfO₂ to HfO₂, which should shift nothing, yet its vacuum step lies 0.26 ± 0.05 V from that of the stack with no layer, for an unknown cause. So the zero of these shifts is unsure by about that much, and those from the blank were mostly more negative than the measured ones.", "threshold_shift_of_all_cells_V": {"mean": -0.297, "standard_error": 0.083, "cells": 126, "mean_from_the_stack_with_no_layer": -0.037}, "r2SCAN": {"vacuum_step_hafnia_less_silica_eV": -1.502, "slab_gap_eV": 2.271, "highest_filled_state_shares": {"Si": 0.02, "O": 0.95, "Hf": 0.01, "Dy": 0.01, "V": 0.0}, "lowest_empty_state_shares": {"Si": 0.0, "O": 0.26, "Hf": 0.03, "Dy": 0.0, "V": 0.71}, "threshold_shift_V": -0.103, "largest_force_left_eV_per_angstrom": 0.104, "dopants": {"Dy": {"effective_coordination_number": 5.23, "oxygen_bond_angstrom": 2.277, "share_of_its_oxygens_on_Si": 0.55, "share_of_its_oxygens_on_Hf": 0.55}, "V": {"effective_coordination_number": 3.89, "oxygen_bond_angstrom": 1.719, "share_of_its_oxygens_on_Si": 0.19, "share_of_its_oxygens_on_Hf": 0.69}}, "Si_O_Si_bridges": 41, "oxygens_on_one_Si": 14, "O_O_bonds": 0}, "structure_from_the_learned_potentials": {"cell_angstrom": [10.5, 10.5, 30.0], "elements": "Si Si O O Si O O Si O Si Si Si O O O O Si Si O O O O Si O O O O O Si O Si O O O O O Si O Si O Si O O O O O O O O O Si O Si Si Si Si O Si O O O O O Si Si O O O O O O Si O Hf O Hf O O O O O O O O O Hf O Hf Hf O O O O O O Hf Hf O Hf Hf O O O O O O Hf Hf O Hf Hf Hf O O Hf O Hf O O Hf O Hf O O Hf Hf O Hf O O O O O O Hf O O O O Hf O Hf O O O O O O Dy O V O O V O O O O V Dy Dy O O V O Dy O O", "tags": "011000010001101000101101010110100101011010111000000101110001111011010101222121111121211212211212111121122221112122212222222212112221112211221111111111111111111111111111", "positions_angstrom": [[4.136, 7.156, 6.54], [5.848, 0.897, 14.133], [8.931, 5.088, 10.948], [8.192, 3.64, 8.858], [0.783, 10.255, 6.192], [3.46, 0.611, 9.224], [5.888, 6.121, 8.759], [3.333, 8.623, 12.557], [10.328, 5.417, 8.137], [1.398, 2.364, 6.686], [1.23, 7.497, 6.111], [7.516, 9.158, 15.475], [8.969, 2.791, 16.175], [1.045, 3.868, 6.262], [2.641, 4.745, 10.871], [9.166, 0.664, 9.057], [3.33, 0.616, 7.617], [4.938, 7.411, 9.156], [3.48, 5.567, 19.423], [4.761, 0.127, 7.078], [4.21, 0.669, 13.92], [6.51, 0.793, 12.668], [5.347, 4.935, 7.737], [2.956, 1.653, 11.729], [4.253, 4.158, 8.646], [6.34, 10.251, 15.195], [7.31, 9.97, 7.293], [1.06, 6.559, 10.264], [8.705, 6.716, 10.888], [4.71, 5.647, 6.421], [8.768, 3.584, 10.369], [0.608, 2.029, 8.067], [0.932, 1.259, 5.557], [1.052, 0.562, 10.251], [3.703, 7.352, 8.099], [2.499, 7.268, 12.246], [5.804, 9.42, 7.361], [5.071, 4.358, 11.514], [8.003, 1.328, 12.286], [8.168, 1.87, 6.912], [0.007, 1.498, 9.461], [9.794, 10.191, 6.788], [3.773, 3.274, 13.624], [2.98, 9.61, 11.326], [2.606, 8.945, 14.008], [0.265, 6.257, 5.668], [1.03, 7.616, 7.741], [5.348, 8.243, 6.293], [2.071, 10.156, 7.21], [5.714, 8.797, 8.865], [7.937, 3.423, 7.285], [10.2, 2.807, 10.355], [8.584, 0.428, 7.535], [2.63, 0.5, 10.62], [4.133, 4.926, 10.275], [1.768, 5.941, 11.601], [6.418, 3.913, 7.108], [10.377, 4.962, 6.575], [2.784, 7.264, 5.683], [4.309, 6.62, 10.436], [10.359, 9.681, 13.673], [1.122, 5.418, 12.968], [7.322, 9.338, 20.087], [0.256, 6.779, 8.906], [3.129, 1.825, 13.329], [7.243, 7.062, 11.407], [2.973, 2.084, 6.987], [9.286, 7.309, 9.467], [0.846, 8.879, 5.341], [7.841, 2.57, 11.256], [8.918, 4.305, 6.33], [4.813, 4.459, 13.169], [3.53, 0.316, 24.595], [10.15, 7.313, 23.131], [6.016, 2.064, 22.831], [9.327, 5.448, 20.296], [6.014, 5.563, 22.838], [5.163, 7.372, 21.046], [1.071, 10.302, 16.41], [10.078, 0.274, 20.952], [0.861, 5.517, 19.69], [8.918, 7.77, 18.342], [0.765, 9.062, 22.839], [5.486, 10.238, 18.275], [0.763, 5.564, 22.845], [0.602, 2.079, 20.403], [6.077, 2.327, 14.724], [2.237, 2.064, 24.223], [5.4, 9.226, 20.05], [8.779, 3.812, 24.6], [8.74, 2.069, 22.636], [5.555, 7.018, 18.465], [3.405, 8.668, 19.365], [3.493, 2.071, 22.639], [2.064, 7.169, 21.222], [10.15, 3.813, 23.128], [3.652, 2.183, 20.548], [6.294, 4.663, 13.876], [7.057, 3.795, 15.719], [5.484, 5.63, 20.21], [6.015, 9.062, 22.836], [9.249, 4.816, 18.258], [9.945, 3.701, 21.001], [3.491, 9.061, 22.643], [3.528, 3.813, 24.598], [8.737, 5.562, 22.643], [2.236, 5.562, 24.228], [10.405, 8.699, 17.201], [0.956, 3.532, 16.79], [9.183, 9.025, 20.308], [2.236, 9.062, 24.227], [1.998, 9.134, 20.657], [8.779, 0.316, 24.59], [8.777, 7.313, 24.601], [7.485, 9.062, 24.224], [9.794, 7.28, 21.033], [10.153, 0.314, 23.123], [6.338, 3.812, 24.649], [3.488, 5.562, 22.641], [7.487, 2.064, 24.22], [3.528, 7.312, 24.596], [4.903, 0.314, 23.125], [6.34, 0.315, 24.649], [1.088, 3.812, 24.655], [7.466, 6.338, 17.478], [7.485, 5.562, 24.226], [3.577, 8.642, 16.501], [3.7, 7.198, 17.803], [1.09, 0.314, 24.649], [1.087, 7.315, 24.659], [6.337, 7.314, 24.652], [6.91, 7.857, 16.174], [2.144, 0.664, 20.817], [0.576, 9.042, 19.187], [4.899, 3.813, 23.124], [8.739, 9.059, 22.641], [6.119, 4.714, 17.193], [0.778, 7.386, 16.186], [0.765, 2.065, 22.836], [4.9, 7.311, 23.125], [7.882, 8.624, 13.913], [2.87, 10.234, 15.567], [4.798, 0.402, 20.948], [2.169, 2.512, 19.113], [7.401, 5.644, 19.753], [2.128, 3.766, 21.195], [8.656, 10.377, 11.708], [6.687, 1.981, 17.133], [3.077, 3.59, 17.434], [3.861, 1.388, 16.544], [9.918, 3.402, 17.482], [4.706, 2.468, 18.776], [1.874, 1.42, 14.278], [5.291, 1.294, 17.634], [8.16, 5.476, 15.86], [8.897, 9.76, 16.106], [10.016, 2.17, 18.662], [3.125, 5.688, 16.64], [2.186, 5.496, 20.702], [2.153, 6.566, 14.569], [6.258, 6.986, 13.316], [8.883, 1.7, 13.563], [4.922, 3.836, 21.002], [9.185, 9.071, 12.737], [4.172, 5.862, 13.666], [10.239, 1.095, 15.05], [9.672, 7.577, 12.002], [4.896, 8.48, 12.788]]}, "structure_after_r2SCAN": {"cell_angstrom": [10.5, 10.5, 30.0], "elements": "Si Si O O Si O O Si O Si Si Si O O O O Si Si O O O O Si O O O O O Si O Si O O O O O Si O Si O Si O O O O O O O O O Si O Si Si Si Si O Si O O O O O Si Si O O O O O O Si O Hf O Hf O O O O O O O O O Hf O Hf Hf O O O O O O Hf Hf O Hf Hf O O O O O O Hf Hf O Hf Hf Hf O O Hf O Hf O O Hf O Hf O O Hf Hf O Hf O O O O O O Hf O O O O Hf O Hf O O O O O O Dy O V O O V O O O O V Dy Dy O O V O Dy O O", "tags": "011000010001101000101101010110100101011010111000000101110001111011010101222121111121211212211212111121122221112122212222222212112221112211221111111111111111111111111111", "positions_angstrom": [[4.136, 7.156, 6.54], [5.816, 0.893, 13.886], [8.948, 5.066, 10.94], [8.192, 3.64, 8.858], [0.783, 10.255, 6.192], [3.46, 0.611, 9.224], [5.888, 6.121, 8.759], [3.33, 8.589, 12.472], [10.328, 5.417, 8.137], [1.398, 2.364, 6.686], [1.23, 7.497, 6.111], [7.509, 9.226, 15.245], [9.131, 2.92, 15.768], [1.045, 3.868, 6.262], [2.628, 4.718, 10.815], [9.166, 0.664, 9.057], [3.33, 0.616, 7.617], [4.938, 7.411, 9.156], [3.51, 5.509, 19.024], [4.761, 0.127, 7.078], [4.178, 0.678, 13.708], [6.449, 0.684, 12.423], [5.347, 4.935, 7.737], [2.9, 1.69, 11.615], [4.253, 4.158, 8.646], [6.317, 10.313, 15.012], [7.31, 9.97, 7.293], [1.07, 6.555, 10.236], [8.689, 6.684, 10.851], [4.71, 5.647, 6.421], [8.776, 3.569, 10.354], [0.608, 2.029, 8.067], [0.932, 1.259, 5.557], [1.021, 0.502, 10.223], [3.703, 7.352, 8.099], [2.492, 7.231, 12.173], [5.804, 9.42, 7.361], [5.064, 4.27, 11.393], [7.947, 1.236, 12.102], [8.168, 1.87, 6.912], [0.007, 1.486, 9.452], [9.794, 10.191, 6.788], [3.741, 3.308, 13.537], [2.985, 9.586, 11.254], [2.548, 8.948, 13.873], [0.265, 6.257, 5.668], [1.03, 7.616, 7.741], [5.348, 8.243, 6.293], [2.071, 10.156, 7.21], [5.714, 8.797, 8.865], [7.937, 3.423, 7.285], [10.203, 2.782, 10.37], [8.584, 0.428, 7.535], [2.601, 0.476, 10.577], [4.116, 4.912, 10.22], [1.758, 5.9, 11.545], [6.418, 3.913, 7.108], [10.377, 4.962, 6.575], [2.784, 7.264, 5.683], [4.298, 6.6, 10.417], [10.397, 9.694, 13.468], [1.097, 5.368, 12.898], [7.354, 9.351, 19.686], [0.256, 6.779, 8.906], [3.098, 1.866, 13.2], [7.237, 7.03, 11.39], [2.973, 2.084, 6.987], [9.272, 7.292, 9.439], [0.846, 8.879, 5.341], [7.806, 2.553, 11.18], [8.918, 4.305, 6.33], [4.823, 4.444, 13.024], [3.541, 0.296, 24.176], [10.161, 7.293, 22.713], [6.027, 2.044, 22.413], [9.35, 5.445, 19.903], [6.025, 5.543, 22.42], [5.193, 7.34, 20.643], [1.093, 10.284, 16.198], [10.077, 0.308, 20.552], [0.887, 5.494, 19.285], [8.917, 7.742, 18.005], [0.776, 9.042, 22.42], [5.577, 10.224, 17.883], [0.774, 5.544, 22.426], [0.656, 2.085, 19.981], [6.071, 2.345, 14.418], [2.248, 2.044, 23.805], [5.444, 9.183, 19.643], [8.79, 3.792, 24.181], [8.751, 2.049, 22.217], [5.571, 7.033, 18.104], [3.435, 8.67, 19.002], [3.504, 2.051, 22.221], [2.081, 7.141, 20.823], [10.161, 3.794, 22.71], [3.713, 2.13, 20.132], [6.32, 4.663, 13.672], [7.133, 3.774, 15.412], [5.514, 5.592, 19.819], [6.026, 9.043, 22.417], [9.286, 4.876, 17.855], [9.965, 3.688, 20.582], [3.502, 9.042, 22.224], [3.539, 3.793, 24.179], [8.748, 5.543, 22.224], [2.247, 5.542, 23.809], [10.444, 8.691, 16.953], [1.104, 3.708, 16.476], [9.199, 9.038, 19.975], [2.247, 9.042, 23.808], [2.056, 9.124, 20.311], [8.79, 0.296, 24.171], [8.788, 7.293, 24.183], [7.496, 9.042, 23.805], [9.816, 7.262, 20.639], [10.164, 0.294, 22.704], [6.349, 3.792, 24.23], [3.498, 5.543, 22.223], [7.498, 2.044, 23.801], [3.538, 7.293, 24.178], [4.914, 0.294, 22.706], [6.351, 0.295, 24.231], [1.098, 3.792, 24.237], [7.481, 6.344, 17.138], [7.496, 5.542, 23.808], [3.706, 8.672, 16.224], [3.701, 7.193, 17.462], [1.101, 0.294, 24.231], [1.098, 7.296, 24.24], [6.348, 7.294, 24.233], [6.886, 7.872, 15.829], [2.16, 0.656, 20.427], [0.588, 9.047, 18.876], [4.91, 3.793, 22.705], [8.75, 9.04, 22.222], [6.156, 4.682, 16.878], [0.955, 7.358, 16.111], [0.776, 2.045, 22.417], [4.911, 7.291, 22.707], [7.888, 8.745, 13.687], [2.893, 10.244, 15.368], [4.82, 0.351, 20.54], [2.278, 2.482, 18.703], [7.423, 5.62, 19.366], [2.124, 3.738, 20.794], [8.655, 10.343, 11.476], [6.876, 1.986, 16.802], [3.247, 3.59, 17.06], [3.962, 1.41, 16.246], [10.052, 3.51, 17.094], [4.862, 2.419, 18.426], [1.855, 1.451, 14.146], [5.45, 1.287, 17.254], [8.139, 5.539, 15.482], [8.895, 9.78, 15.893], [10.137, 2.217, 18.21], [3.248, 5.671, 16.283], [2.208, 5.462, 20.301], [2.17, 6.519, 14.417], [6.278, 6.982, 13.333], [8.762, 1.542, 13.434], [4.934, 3.81, 20.601], [9.212, 9.084, 12.544], [4.206, 5.852, 13.514], [10.246, 1.074, 14.847], [9.688, 7.541, 11.933], [4.882, 8.454, 12.756]]}, "notes_on_the_results": {"known_limit": "Where our DFT code holds a lanthanide's 4f shell in the core, it uses pslibrary's PAW files with an added f projector. That projector was set by agreement with VASP, so a repeat in VASP isn't wholly independent. "}, "run_times": ["melt and quench of 2 cells with the learned potential PET-MAD, 64 runs (168 atoms): 2,543 to 5,725 s each on 4 vCPUs (AMD EPYC, Intel Xeon).", "r²SCAN relaxation in our DFT code, 128 runs (168 atoms): 115 to 1,198 s each on 16 vCPUs (AMD EPYC, Intel Xeon).", "HSE06 single point in our DFT code, 4 runs (168 atoms): 693 to 1,513 s each on 16 vCPUs (AMD EPYC, Intel Xeon)."]}